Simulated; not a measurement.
{"material": "amorphous SiO₂/largely crystalline HfO₂ with an oxide layer of 75% Sr and 25% Ge", "family": "dipole layers between amorphous silica and largely crystalline hafnia", "design": {"dopant": "Ge", "codopant": "Sr", "share": 75}, "added_cations_1e14_per_cm2": {"Ge": 1.81, "Sr": 5.44}, "method": "Learned potentials made this structure. NEP89 quenched the two films, and PET-MAD relaxed them, and then, with every mass set to 25 u, melted the middle of the stack at 5000 K, held it at 3200 K for 4.5 ps, cooled it to 1400 K in 9 ps and then to 100 K, and relaxed it. r²SCAN at 500 eV (PAW, Γ point, dipole correction) then relaxed it for up to 12 steps, towards 0.12 eV/Å. Atoms tagged 0 stayed where the potentials put them, and those tagged 2 moved as one body. The undoped stacks' and crystalline oxides' values were calculated beforehand in the DFT code, with the same PAW files. A threshold shift is the vacuum step of a blank, which is the same stack with a layer of HfO₂, less this stack's.", "check_against_measurements": "This method missed its check: for six elements, differences between mean shifts were 0.32 V off, where 0.25 was allowed and predicting no change gives 0.44. That supports a large change's direction, and not its size. The other quantities are unchecked. No measured shift was compared for Ge. Measured with Sr alone, in other stacks: the most negative of five caps of unknown dose (Kirsch et al., Applied Physics Letters, 2008), whose shifts were 0.25 to 0.6 V in size (Sivasubramani et al., VLSI Symposium 2007).", "limits": "There is no silicon channel, gate metal or fixed charge, and the layer was put at the interface by hand. The potentials have no explicit long-range electrostatics. PET-MAD's energies favour large dipoles more than r²SCAN's do, so it probably exaggerates differences between layers. The slab's free faces can set its gap. The melt's height is fixed by an assumed volume for each oxide, which the added thickness mostly repeats.", "note": "This is one small glass. Its step scatters from glass to glass by 0.6 to 1.2 V, depending on the layer, so only the mean of many is a prediction. A state's shares are as the DFT code divides it among the atoms, and another division would give other shares.", "zero_of_the_shifts": "The blank only adds HfO₂ to HfO₂, which should shift nothing, yet its vacuum step lies 0.26 ± 0.05 V from that of the stack with no layer, for an unknown cause. So the zero of these shifts is unsure by about that much, and those from the blank were mostly more negative than the measured ones.", "threshold_shift_of_all_cells_V": {"mean": -0.923, "standard_error": 0.083, "cells": 128, "mean_from_the_stack_with_no_layer": -0.659}, "r2SCAN": {"vacuum_step_hafnia_less_silica_eV": 1.007, "slab_gap_eV": 3.436, "highest_filled_state_shares": {"O": 0.95, "Si": 0.0, "Hf": 0.05, "Sr": 0.0, "Ge": 0.0}, "lowest_empty_state_shares": {"O": 0.7, "Si": 0.15, "Hf": 0.01, "Sr": 0.13, "Ge": 0.01}, "threshold_shift_V": -2.784, "largest_force_left_eV_per_angstrom": 0.208, "dopants": {"Ge": {"effective_coordination_number": 4.32, "oxygen_bond_angstrom": 1.788, "share_of_its_oxygens_on_Si": 0.56, "share_of_its_oxygens_on_Hf": 0.44}, "Sr": {"effective_coordination_number": 5.14, "oxygen_bond_angstrom": 2.534, "share_of_its_oxygens_on_Si": 0.62, "share_of_its_oxygens_on_Hf": 0.56}}, "Si_O_Si_bridges": 39, "oxygens_on_one_Si": 21, "O_O_bonds": 0}, "structure_from_the_learned_potentials": {"cell_angstrom": [10.5, 10.5, 30.0], "elements": "O O Si O Si Si Si O O O O Si O O O O O O O Si O Si O Si O Si Si O O Si O Si O O O O O Si O O Si O Si Si O O Si O O O O Si Si O O O Si O Si O O O O O O O O Si O Si Si O O O O O Hf O O Hf Hf Hf O O Hf O O O O O Hf O O Hf Hf Hf Hf O O O O O Hf O Hf O O O Hf O O O O O O O Hf Hf Hf Hf Hf O Hf Hf O O O O O O Hf O O Hf O O O Hf O O Hf O O O Sr Sr Sr O O O O O Sr O Ge O O O Ge O Sr Sr", "tags": "101011100100100101101010100100100100001110111010000001001110011101100010112121111111211222211212121111211221211222221111112121111111211112211111111111111111111111", "positions_angstrom": [[3.768, 1.373, 10.23], [4.858, 1.587, 7.883], [5.088, 6.952, 9.843], [4.294, 5.002, 6.962], [0.317, 3.493, 12.194], [5.005, 1.139, 13.936], [2.224, 2.32, 14.223], [9.667, 4.363, 6.366], [8.791, 8.791, 8.509], [2.114, 3.555, 15.266], [9.619, 6.216, 8.029], [8.195, 3.984, 6.987], [0.071, 10.378, 16.457], [8.882, 0.385, 5.415], [7.023, 5.058, 6.63], [8.2, 5.181, 10.738], [2.601, 3.229, 6.15], [2.201, 10.236, 17.887], [8.091, 2.549, 10.946], [2.325, 1.642, 6.251], [0.058, 7.131, 15.473], [7.65, 1.052, 6.26], [5.775, 8.26, 10.452], [9.894, 7.629, 8.766], [8.87, 8.749, 14.135], [5.708, 5.776, 7.218], [1.197, 8.036, 6.49], [0.325, 4.996, 11.444], [0.794, 8.129, 8.087], [0.125, 5.529, 6.935], [7.071, 3.626, 16.234], [8.999, 10.402, 8.515], [2.305, 1.253, 7.854], [4.237, 6.085, 10.923], [0.942, 1.291, 5.508], [7.701, 0.554, 7.812], [5.988, 5.991, 8.806], [3.509, 1.893, 8.761], [1.04, 7.848, 12.841], [9.073, 6.525, 12.798], [5.847, 3.728, 15.161], [0.524, 9.231, 5.637], [7.961, 5.014, 16.944], [4.329, 9.246, 15.659], [1.175, 5.286, 17.097], [8.339, 3.732, 8.583], [10.314, 5.913, 16.526], [3.242, 3.494, 8.77], [4.696, 9.592, 7.327], [5.389, 7.23, 6.557], [7.774, 2.646, 6.208], [4.857, 0.524, 6.625], [4.173, 8.086, 7.234], [6.012, 3.586, 10.061], [3.883, 7.493, 8.728], [3.593, 0.827, 5.642], [7.547, 3.83, 10.02], [3.61, 1.822, 13.45], [9.476, 5.949, 11.336], [1.544, 5.079, 7.595], [6.196, 0.616, 5.727], [0.178, 2.333, 11.025], [1.76, 3.244, 12.838], [10.024, 7.199, 10.341], [0.556, 6.672, 5.869], [9.176, 0.324, 10.022], [1.132, 1.145, 14.518], [10.387, 0.167, 5.995], [2.803, 8.039, 6.374], [2.924, 4.26, 7.365], [9.318, 1.473, 11.137], [10.269, 0.291, 7.605], [5.05, 2.758, 21.342], [8.532, 1.056, 21.779], [6.15, 4.513, 22.762], [5.06, 9.787, 21.322], [1.876, 6.259, 23.738], [5.105, 6.258, 21.295], [2.709, 9.142, 15.433], [3.049, 4.3, 16.9], [5.511, 6.608, 17.371], [3.669, 1.276, 18.01], [6.04, 7.989, 18.6], [8.5, 8.115, 21.824], [9.561, 1.01, 23.516], [10.392, 10.222, 19.739], [8.344, 1.414, 15.075], [6.149, 1.012, 22.769], [8.347, 2.76, 23.863], [3.205, 8.011, 23.7], [7.038, 6.265, 22.143], [7.909, 1.157, 17.997], [0.914, 7.751, 19.336], [1.876, 9.756, 23.742], [4.167, 8.014, 21.868], [7.039, 2.762, 22.144], [1.687, 3.072, 20.023], [8.345, 6.255, 23.859], [0.639, 4.949, 19.971], [4.775, 10.058, 17.02], [2.886, 1.12, 19.965], [10.235, 2.566, 19.783], [9.562, 4.511, 23.504], [2.621, 6.305, 21.798], [7.859, 2.321, 13.426], [3.201, 1.008, 23.69], [0.124, 2.753, 22.8], [4.598, 3.111, 17.637], [7.039, 9.762, 22.147], [8.659, 4.239, 21.792], [6.584, 5.032, 18.141], [8.344, 9.756, 23.869], [0.123, 6.258, 22.803], [0.123, 9.756, 22.812], [6.148, 8.012, 22.77], [0.836, 4.506, 24.576], [4.163, 4.526, 21.872], [4.103, 1.01, 21.835], [8.85, 10.086, 15.605], [9.137, 4.538, 19.825], [6.606, 2.842, 18.252], [7.495, 9.948, 20.064], [9.561, 8.011, 23.512], [2.312, 6.342, 19.642], [3.203, 4.512, 23.688], [3.333, 8.084, 19.959], [7.933, 6.05, 20.327], [2.536, 9.757, 21.808], [7.492, 2.852, 20.092], [3.199, 4.455, 20.004], [6.464, 9.919, 18.29], [6.512, 4.04, 13.692], [0.835, 1.011, 24.585], [8.93, 1.03, 19.786], [8.922, 0.825, 12.523], [6.075, 1.303, 12.714], [9.321, 4.813, 15.8], [1.874, 2.758, 23.736], [0.834, 8.005, 24.584], [5.498, 1.144, 18.893], [1.79, 9.548, 19.748], [4.665, 4.752, 15.56], [7.143, 6.217, 16.088], [2.568, 2.777, 21.875], [6.707, 6.868, 13.921], [10.324, 2.677, 16.458], [8.999, 8.013, 19.398], [3.595, 6.053, 17.893], [3.047, 1.287, 16.022], [4.958, 10.08, 14.365], [9.543, 3.437, 13.168], [5.02, 7.791, 15.655], [4.196, 3.581, 11.485], [8.636, 3.774, 17.988], [1.782, 0.025, 16.023], [9.21, 6.17, 17.756], [2.067, 2.808, 18.041], [5.533, 2.107, 15.123], [10.178, 7.609, 13.812], [7.768, 9.234, 16.934], [5.88, 0.194, 10.384], [2.087, 7.143, 10.914]]}, "structure_after_r2SCAN": {"cell_angstrom": [10.5, 10.5, 30.0], "elements": "O O Si O Si Si Si O O O O Si O O O O O O O Si O Si O Si O Si Si O O Si O Si O O O O O Si O O Si O Si Si O O Si O O O O Si Si O O O Si O Si O O O O O O O O Si O Si Si O O O O O Hf O O Hf Hf Hf O O Hf O O O O O Hf O O Hf Hf Hf Hf O O O O O Hf O Hf O O O Hf O O O O O O O Hf Hf Hf Hf Hf O Hf Hf O O O O O O Hf O O Hf O O O Hf O O Hf O O O Sr Sr Sr O O O O O Sr O Ge O O O Ge O Sr Sr", "tags": "101011100100100101101010100100100100001110111010000001001110011101100010112121111111211222211212121111211221211222221111112121111111211112211111111111111111111111", "positions_angstrom": [[3.777, 1.384, 10.225], [4.858, 1.587, 7.883], [5.144, 7.019, 9.826], [4.294, 5.002, 6.962], [0.496, 3.582, 12.045], [5.173, 1.511, 13.82], [2.429, 2.624, 14.24], [9.667, 4.363, 6.366], [8.791, 8.791, 8.509], [2.27, 3.987, 15.115], [9.619, 6.216, 8.029], [8.195, 3.984, 6.987], [0.142, 10.516, 16.107], [8.882, 0.385, 5.415], [7.023, 5.058, 6.63], [8.237, 5.212, 10.718], [2.601, 3.229, 6.15], [2.277, 10.8, 17.634], [8.236, 2.6, 10.95], [2.325, 1.642, 6.251], [0.273, 7.515, 15.255], [7.65, 1.052, 6.26], [5.861, 8.347, 10.345], [9.894, 7.629, 8.766], [8.913, 8.892, 13.764], [5.708, 5.776, 7.218], [1.197, 8.036, 6.49], [0.434, 5.019, 11.166], [0.794, 8.129, 8.087], [0.125, 5.529, 6.935], [7.247, 4.109, 16.036], [8.999, 10.402, 8.515], [2.305, 1.253, 7.854], [4.322, 6.187, 10.933], [0.942, 1.291, 5.508], [7.701, 0.554, 7.812], [5.988, 5.991, 8.806], [3.509, 1.893, 8.761], [1.099, 8.093, 12.601], [9.255, 6.523, 12.745], [5.999, 4.154, 14.997], [0.524, 9.231, 5.637], [8.172, 5.488, 16.748], [4.48, 9.636, 15.493], [1.413, 5.83, 16.978], [8.339, 3.732, 8.583], [10.532, 6.356, 16.361], [3.242, 3.494, 8.77], [4.696, 9.592, 7.327], [5.389, 7.23, 6.557], [7.774, 2.646, 6.208], [4.857, 0.524, 6.625], [4.173, 8.086, 7.234], [6.087, 3.53, 10.059], [3.883, 7.493, 8.728], [3.593, 0.827, 5.642], [7.61, 3.843, 10.031], [3.78, 2.174, 13.335], [9.565, 5.941, 11.28], [1.544, 5.079, 7.595], [6.196, 0.616, 5.727], [0.311, 2.287, 11.021], [1.921, 3.477, 12.725], [10.03, 7.242, 10.321], [0.556, 6.672, 5.869], [9.185, 0.356, 10.03], [1.212, 1.512, 14.389], [10.387, 0.167, 5.995], [2.803, 8.039, 6.374], [2.924, 4.26, 7.365], [9.423, 1.474, 11.186], [10.269, 0.291, 7.605], [5.272, 3.304, 21.087], [8.736, 1.586, 21.56], [6.362, 5.061, 22.529], [5.28, 10.334, 21.102], [2.087, 6.808, 23.506], [5.327, 6.805, 21.043], [2.868, 9.519, 15.261], [3.243, 4.831, 16.689], [5.78, 7.132, 17.194], [3.846, 1.778, 17.747], [6.515, 8.551, 18.254], [8.708, 8.672, 21.592], [9.772, 1.559, 23.284], [10.614, 10.766, 19.558], [8.581, 1.966, 14.916], [6.36, 1.561, 22.536], [8.558, 3.309, 23.63], [3.417, 8.559, 23.467], [7.25, 6.813, 21.911], [8.156, 1.707, 17.777], [1.135, 8.292, 19.138], [2.087, 10.305, 23.51], [4.384, 8.564, 21.642], [7.25, 3.31, 21.911], [1.904, 3.605, 19.798], [8.556, 6.803, 23.626], [0.864, 5.472, 19.78], [4.89, 10.482, 16.838], [3.128, 1.623, 19.702], [10.452, 3.1, 19.514], [9.774, 5.059, 23.271], [2.848, 6.849, 21.562], [7.948, 2.761, 13.301], [3.413, 1.557, 23.457], [0.336, 3.301, 22.568], [4.787, 3.604, 17.363], [7.25, 10.311, 21.914], [8.877, 4.769, 21.558], [6.793, 5.532, 17.949], [8.556, 10.305, 23.637], [0.335, 6.806, 22.57], [0.334, 10.305, 22.579], [6.36, 8.561, 22.538], [1.047, 5.054, 24.344], [4.382, 5.075, 21.64], [4.33, 1.557, 21.617], [9.065, 10.534, 14.962], [9.366, 5.07, 19.607], [6.801, 3.355, 18.06], [7.7, 10.503, 19.774], [9.772, 8.559, 23.28], [2.543, 6.883, 19.409], [3.415, 5.061, 23.456], [3.568, 8.625, 19.71], [8.156, 6.583, 20.108], [2.752, 10.297, 21.574], [7.704, 3.357, 19.88], [3.412, 4.986, 19.764], [6.748, 10.508, 17.901], [6.672, 4.432, 13.516], [1.047, 1.559, 24.353], [9.136, 1.555, 19.584], [9.012, 0.93, 12.62], [6.225, 1.644, 12.585], [9.562, 5.23, 15.647], [2.086, 3.306, 23.504], [1.046, 8.553, 24.351], [5.703, 1.639, 18.576], [1.999, 10.082, 19.549], [4.81, 5.188, 15.281], [7.366, 6.678, 15.88], [2.79, 3.303, 21.639], [6.832, 7.262, 13.724], [10.434, 3.041, 16.402], [9.22, 8.544, 19.209], [3.862, 6.574, 17.684], [3.152, 1.712, 15.721], [5.11, 10.45, 14.193], [9.693, 3.679, 12.967], [5.183, 8.191, 15.474], [4.215, 3.74, 11.417], [8.813, 4.263, 17.796], [1.862, 0.354, 15.823], [9.419, 6.642, 17.572], [2.292, 3.311, 17.818], [5.75, 2.51, 14.963], [10.272, 7.798, 13.602], [7.746, 10.011, 16.225], [5.932, 0.348, 10.431], [2.159, 7.25, 10.818]]}, "run_times": ["melt and quench of 2 cells with the learned potential PET-MAD, 64 runs (162 atoms): 2,434 to 6,188 s each on 4 vCPUs (AMD EPYC, Intel Xeon).", "r²SCAN relaxation, 128 runs (162 atoms): 106 to 1,242 s each on 16 vCPUs (AMD EPYC, Intel Xeon).", "HSE06 single point, 4 runs (162 atoms): 413 to 866 s each on 16 vCPUs (AMD EPYC, Intel Xeon)."]}